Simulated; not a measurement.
{"formula": "Cd4TeSe2S", "space_group": "I-42m", "property": "lattice thermal conductivity", "of": {"temperature_K": 600}, "method": {"name": "the phonons' Boltzmann equation with three-phonon, four-phonon and isotope scattering, and wave-like tunnelling between branches, on forces from r²SCAN+rVV10", "program": "The DFT code, phono3py 4.13 and FourPhonon 1.3, with our own scripts for the force constants", "known_error": "In our tests near 300 K, some in PBEsol, crystals that were too anharmonic for this method or had imaginary modes came out at 0.3 to 4 times the measured value."}, "notes": ["Te and Se are ordered here on sites with like surroundings, over which a real sample may mix them at random. The conductivity is the ordered model's. Scattering by disorder is left out, so the disordered alloy's may be several times lower, above all where it mixes unlike masses.", "Wavevectors q are in the reciprocal axes of the conventional cell.", "The values leave out spin–orbit coupling.", "The remaining notes are on the crystal's structure and ground state.", "Without spin–orbit coupling, a narrow gap in r²SCAN+rVV10 of a compound of Sb, Te, Hg or Tl can be too wide as well as too narrow.", "With spin–orbit coupling a gap in r²SCAN+rVV10 is usually too narrow, so it needn't be nearer the real one than the gap without."], "caution": "Some of these results are doubtful; see the notes after them.", "structure": {"cell": {"a": 6.148, "c": 12.239}, "sites": [["Cd", "8i", 0.2318, 0.2318, 0.6266], ["Te", "2a", 0, 0, 0], ["Se", "4d", 0, 0.5, 0.25], ["S", "2b", 0, 0, 0.5]], "relaxed_in": "r²SCAN+rVV10", "starting_structure": "a calculated one from the Alexandria database"}, "values": {"conductivity_W_per_m_K": null}, "ground_state": {"method": "r²SCAN+rVV10", "program": "dft", "energy_above_hull_meV_per_atom": 11, "magnetic_order": "none"}, "notes_on_the_results": {"notes": ["The conductivity isn't settled, since in displacements as large as thermal motion's at 600 K the cubic forces are 34.4% of the harmonic ones, and we trust force constants of the lattice at rest only up to 30%. Its phonons' widths are on average 6.7% of their frequencies. The fitted force constants give no imaginary phonon.", "The solution itself came to 1.67 W/(m K), as a mean over directions. That and the figures below may be far off, and count as no values. In our tests, crystals that were too anharmonic mostly came out at 0.4 to 0.9 times their measured conductivities, but CuI at 4 times. The force constants were fitted to the forces in 140 randomly displaced supercells, with Born charges found by perturbation theory with r²SCAN.", "By direction, the solution came to 1.67 W/(m K) in the plane of a and b, and 1.68 along c.", "The heat capacity is 1.42 MJ/(m³ K). In displacements as large as classical thermal motion's, the cubic forces are 34% of the harmonic ones. The strongest bonds set that figure, which says little of a loosely held atom. Over all the modes, most of which carry little heat, the phonons' widths are on average 6.7% of their frequencies, and would be 3.8% without four-phonon scattering. Four-phonon collisions make 41% of the scattering of those that carry the heat.", "Half of the heat is carried by phonons below 22 cm⁻¹, and nine tenths below 68, in a spectrum that reaches 285 and whose widest gap runs from 195 to 260. Half is carried by free paths of over 56 nm, in modes that hold 0.54% of the heat capacity. Half is carried by phonons that are faster than 1.8 km/s, and half by those that live longer than 34 ps. These medians follow whichever modes still carry the heat, so more scattering can raise them.", "By frequency, in steps of 10 cm⁻¹ from zero, the shares of the heat are 10, 36, 25, 10, 4, 3, 2, 2, 2 and 2%, with 4% above 100. By branch, counted from the lowest at each wavevector, the first 6 carry 29, 31, 19, 1, 2 and 3%, and the other 18 together 15%.", "These are the 8 modes with the largest shares of the heat on this mesh of 1,210 wavevectors, each with its number of equivalent wavevectors, its frequency, speed and lifetime, and their joint share: branch 3 at q = (1/11, 0, 0), ×4, 17 cm⁻¹, 3.4 km/s, 77 ps, 6.0%; branch 2 at q = (1/11, 0, 0), ×4, 9 cm⁻¹, 1.8 km/s, 210 ps, 4.7%; branch 3 at q = (0, 0, 1/5), ×2, 18 cm⁻¹, 3.4 km/s, 84 ps, 3.7%; branch 2 at q = (1/11, 0, 1/5), ×8, 16 cm⁻¹, 2.0 km/s, 67 ps, 3.3%; branch 3 at q = (1/11, 1/11, 0), ×4, 25 cm⁻¹, 3.5 km/s, 46 ps, 3.3%; branch 1 at q = (1/11, 0, 0), ×4, 8 cm⁻¹, 1.7 km/s, 170 ps, 3.3%; branch 2 at q = (0, 0, 1/5), ×2, 10 cm⁻¹, 1.8 km/s, 190 ps, 2.5%; branch 1 at q = (0, 0, 1/5), ×2, 10 cm⁻¹, 1.8 km/s, 190 ps, 2.5%. The modes nearest Γ also stand for the longer waves that the mesh misses, so their shares, and those of the lowest frequencies, depend on the mesh. The four-phonon rates are sampled at random, so the lifetime and share of a mode that is scattered mostly that way can be far off.", "It would be 92% higher without four-phonon scattering, the same with one isotope of each element, and the same by relaxation times, which treat every collision as resisting the flow. The rise without four-phonon scattering is more than those collisions' share suggests, partly since it rests on modes with little other scattering, which are sampled coarsely. Tunnelling between modes gives 8% of it, or 0.14 W/(m K), which is left out of the shares of the heat above. Our own correction for the longest sound waves, which phono3py's mesh samples poorly, gives 14% of the conductivity. In grains of 100 nm, whose walls scatter every phonon, it is 1.05 W/(m K), or 63% as much. Of the heat in those grains, tunnelling aside, half is carried below 28 cm⁻¹ and nine tenths below 86, and the lowest three branches carry 67%. With the bulk crystal's tunnelling, the conductivity within such a grain is 1.07 W/(m K) along a, 1.07 along b and 1.03 along c. Tunnelling isn't calculated again for the mean values without four-phonon scattering, with one isotope of each element and in grains, but is held at 0.14 W/(m K).", "By the fitted force constants, the lowest optical mode at Γ is 39 cm⁻¹, moving the atoms mostly perpendicular to c, with 70% of its kinetic energy on Cd, 17% on Te and 13% on Se; and the lowest mode of the waves that double the cell, at q = (1/2, 1/2, 0), is 30 cm⁻¹, with 60% of its kinetic energy on Cd, 22% on Te and 17% on Se. Under 40 cm⁻¹ the fit can be off by tens of cm⁻¹, and can hide a weak instability.", "At 600 K its phonons are strongly damped. Heat then also shifts their frequencies, which is left out, and can change the value by a third or more.", "A separate calculation of its harmonic spectrum, by frozen waves, found no imaginary mode at its own wavevectors."]}, "run_times": {"this_property": ["Drawing of randomly displaced supercells: 1 s on 4 vCPUs (AMD EPYC).", "r²SCAN+rVV10 single point, 128 runs: from 10 s (24 atoms, 12 k-points) to 37 s (40 atoms, 12 k-points) on 16 vCPUs (AMD EPYC), summing to 36 min.", "r²SCAN+rVV10 single point, 16 runs (24 atoms, 9 k-points): 24 to 31 s each on 4 vCPUs (AMD EPYC), summing to 7.5 min.", "r²SCAN DFPT permittivity and Born charges with their ground state (8 atoms, 5×5×5 k-mesh, 7×7×7 k-mesh for the density and further k-points of its own for the field's response): 80 s on 16 vCPUs (AMD EPYC).", "phono3py and FourPhonon, phonon Boltzmann transport with three-phonon scattering and randomly sampled four-phonon processes, after a fit of force constants to given forces (8 atoms, 1,210 three-phonon q-points): 2.3 min on 16 vCPUs (Intel Xeon).", "Together these used 11 vCPU-hours."]}}